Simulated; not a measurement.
{"film": "amorphous In–Ga–Zn oxide (In:Ga:Zn = 1:3:6)", "defect": "an oxygen vacancy", "method": "Plane-wave PAW DFT in VASP 6.6.1, with the potentials In_d, Ga_d_GW, Zn, O and H, at 450 eV, in a periodic amorphous cell of about 72 metal atoms, made self-consistent at the one k-point (¼, ¼, ¼). Each run begins with a rough one in PBEsol, which in a charged cell gives a BRMIX warning, as it starts from neutral atoms. Every run is a single point at a structure that r²SCAN relaxed in our DFT code, in a cell that a learned potential had quenched. A defect's structure is a minimum from a search about one site. It needn't be the lowest there, nor its charge the stable one. The cell has one defect for about 100 O, and a uniform background cancels any charge. Its O are matched to the perfect film's by the least movement, which also names any vacant site, and a distance from the defect is from the nearest of that site and its H. r²SCAN and LAK are meta-GGAs, and HSE06 is a screened hybrid. A shift is a core electron's binding energy, as XPS sees it, less its element's mean in the perfect cell. An initial-state shift has no hole, and is that of the depth of r²SCAN's 1s level, for the metals too. A shift with the hole comes from the cost in total energy of taking an electron from one atom's O 1s, In 3d, Ga 2p or Zn 2p shell and out of the cell, while the valence electrons relax, without spin, and the atoms and the other core electrons are held. That cost less the 1s level's depth is set against its mean over eight O, or two atoms of that metal, drawn at random from the perfect cell, and the difference is added to the initial-state shift. A defect's cell is aligned with the perfect one on the levels of the half of the atoms that lie furthest from the defect. The atoms described are any hydroxyl's O, the nearest metal to any H on metal and, where electrons are trapped, the nearby metal or pair of metals whose spheres gain most s electrons in r²SCAN. Beside an H, those must also match the metals that hold the electrons in our DFT code. If that leaves no O or no metal, the most changed one is added, which is that within 4 Å whose 1s level the defect moves most, up or down. In, Ga and Zn count as bonded to O within 2.65, 2.35 and 2.5 Å, and to H within 2.45, 2.2 and 2.25, and H to O within 1.3.", "film's_making": "The film is modelled by 8 cubic, periodic and stoichiometric cells of 154 atoms, with no surface and no hydrogen of their own. A learned potential cooled each from a melt, at 10 K/ps from 1,900 to 700 K, at no pressure. r²SCAN relaxed the cells to zero pressure, though a cube keeps a shear stress of about 1 GPa, and aged them: it put a vacancy (neutral, and +2) or a proton at each O, or a hydride beside each metal atom, relaxed, undid that and relaxed again, and kept any form that was over 0.04 eV lower with no O–O or metal–metal bond. A wider search can still find lower ones. A sputtered or ALD film isn't made so, and its structure may differ.", "known_errors": "An initial-state shift can have the wrong sign beside a defect: in our first 450 or so defects, r²SCAN's hole added 0.4 to 1.0 eV at a hydroxyl, and took 0.3 to 1.0 eV from a metal with trapped electrons, 0.2 ± 0.1 from a hydride's metal and 0.1 ± 0.2 from an O beside a vacancy. Beside a charged defect that was alone, with no free carriers, the shifts would be roughly 0.2 eV higher for each positive charge and lower for each negative one, which can be 100% of them, and that isn't added. The few drawn atoms leave the zero of the shifts with a hole unsure by about 0.04 eV, or 8% of a shift of 0.5 eV. In five defects' cells, a cutoff of 600 eV or four k-points moved r²SCAN's shifts by at most 0.01 eV, or 2% of their mean size. Between gases, such shifts were within about 5% of those of PySCF with all electrons, though each metal had only two or three gases. No larger cell was tried, and no second code has repeated a film.", "lab_check": "Against hydroxyls' measured O 1s shifts in eight crystalline hydroxides and oxyhydroxides, r²SCAN's were 14% (0.16 eV) off on average, mostly too small, which passes our bar of 25%. LAK's and HSE06's were 12% off. In amorphous InGaZnO₄, ZnGa₂O₄ and ZnAl₂O₄, seven separations of O 1s from a metal's line, less the same in that metal's own oxide, were 92% (0.23 eV) off in r²SCAN, which misses that bar, though the sources themselves scatter by 0.1 to 0.3 eV. The shifts of metal–metal bonds in GaSe and InSe had the right sign and were 33% too small, but are too few for a test. No shift at a vacancy or a hydride was checked.", "series": "XPS shifts: oxygen vacancies in amorphous In–Ga–Zn oxide (In:Ga:Zn = 1:3:6)", "cell": {"name": "cell 3, site 132", "atoms_with_no_defect": "In7 Ga21 Zn42 O84", "side_Å": 12.53, "film's_density_g/cm³": 5.44}, "charge": "0", "metals_about_the_vacant_site_in_the_perfect_film": "Ga2Zn", "atoms_within_4_Å_of_the_defect_or_described_below,_by_their_numbers_in_this_cell,_xyz_in_Å": "the vacant site: 0.00 0.00 0.00; Ga 27: -0.72 -0.69 0.85; Ga 10: 0.80 0.97 -0.42; O 101: 1.89 0.27 -1.74; O 77: -2.47 -0.05 0.93; O 106: -0.76 -2.53 0.37; O 97: -0.19 2.45 -1.18; O 108: 2.14 -1.87 0.59; O 78: -0.28 -1.02 2.74; Zn 59: 1.79 -0.72 2.30; Zn 36: 0.83 -2.81 -0.74; O 92: 2.23 2.16 0.20; O 94: 1.28 1.25 2.69; Zn 33: -2.08 2.39 -1.57; Zn 29: 3.19 -1.09 -1.20; O 122: -2.97 -1.32 -1.61; O 116: 0.86 -2.35 -2.66; In 6: 1.27 -0.35 -3.57; In 5: 1.12 3.16 1.84; Zn 69: -0.10 0.61 3.89", "about_this_form": ["The film doesn't go back once this defect is undone, so its changes include a lasting rearrangement."], "atoms": [{"line": "O 1s of atom 122", "is": "the most changed O within 4 Å", "neighbours_(and_how_many_O_each_metal_has)": "Ga at 1.84 Å (4 O), Ga at 1.88 Å (4 O), Zn at 1.98 Å (4 O)", "from_the_defect_Å": 3.63, "in_the_perfect_film": "Ga at 1.87 Å (4 O), Ga at 1.91 Å (4 O), Ga at 1.91 Å (4 O)", "moved_from_there_Å": 0.52, "initial-state_shift_in_r²SCAN_eV": -0.11, "of_which_the_change_from_the_perfect_film_eV": -0.74, "shift_with_the_hole_eV": {"r²SCAN": 0.01, "LAK": 0.03, "HSE06": 0.0}}, {"line": "Ga 2p of atom 10", "is": "a metal with a share of the trapped electrons", "neighbours": "O at 1.85, 1.94 and 1.97 Å; nearest metal Ga at 2.58 Å", "from_the_defect_Å": 1.32, "in_the_perfect_film": "O at 1.80, 1.80, 1.86 and 1.87 Å; nearest metal Ga at 2.96 Å", "moved_from_there_Å": 0.52, "s_electrons_gained_in_r²SCAN": 0.08, "initial-state_shift_in_r²SCAN_eV": 0.04, "of_which_the_change_from_the_perfect_film_eV": 0.13, "shift_with_the_hole_eV": {"r²SCAN": -0.44, "LAK": -0.43, "HSE06": -0.48}}, {"line": "Ga 2p of atom 27", "is": "a metal with a share of the trapped electrons", "neighbours": "O at 1.86, 1.89 and 1.97 Å; nearest metal Ga at 2.58 Å", "from_the_defect_Å": 1.31, "in_the_perfect_film": "O at 1.80, 1.81, 1.85 and 1.87 Å; nearest metal Ga at 3.01 Å", "moved_from_there_Å": 1.23, "s_electrons_gained_in_r²SCAN": 0.07, "initial-state_shift_in_r²SCAN_eV": -0.02, "of_which_the_change_from_the_perfect_film_eV": 0.02, "shift_with_the_hole_eV": {"r²SCAN": -0.49, "LAK": -0.49, "HSE06": -0.54}}], "other_atoms_within_4_Å": {"columns": "the atom (and its neighbours), its distance from the defect in Å, its initial-state shift in r²SCAN, and the change in that from the perfect film, in eV", "rows": ["O 101 (InGaZn) 2.58 -0.36 -0.17", "O 77 (GaZn2) 2.64 -0.33 -0.24", "O 106 (Ga2Zn) 2.66 -0.23 -0.22", "O 97 (Ga2Zn) 2.73 0.20 -0.25", "O 108 (Zn4) 2.90 -0.23 -0.19", "O 78 (GaZn3, was Zn4) 2.93 0.05 0.30", "Zn 59 (5 O, was 4 O) 3.00 0.39 0.36", "Zn 36 (4 O) 3.03 -0.02 -0.08", "O 92 (InGaZn2) 3.11 0.10 -0.19", "O 94 (InZn2) 3.23 -0.67 -0.23", "Zn 33 (4 O) 3.54 0.06 -0.12", "Zn 29 (5 O) 3.57 -0.06 -0.08", "O 116 (InGaZn2) 3.65 -0.42 -0.14", "In 6 (6 O) 3.80 -0.12 -0.07", "In 5 (5 O) 3.83 0.03 -0.17", "Zn 69 (4 O) 3.94 -0.01 0.08"]}, "initial-state_shifts_in_r²SCAN_of_the_cell's_83_O": {"mean_change_from_the_perfect_film_of_the_10_within_4_Å_eV": -0.21, "greatest_eV": {"here": 0.97, "at_the_same_sites_in_the_perfect_film": 1.12}, "number_over_+0.8_eV": {"here": 2, "at_the_same_sites_in_the_perfect_film": 1}}, "mean_seconds_for_one_hole_on_16_vCPUs,_with_the_last_two_starting_from_r²SCAN's_orbitals": {"the start in PBEsol": 181, "r²SCAN": 205, "LAK": 259, "HSE06": 1777}, "run_times": ["r²SCAN ground state, with core levels and field gradients, in VASP, 2 runs (153 to 154 atoms): 355 to 869 s each on 16 vCPUs (AMD EPYC).", "single points with a core hole in r²SCAN, then LAK, then HSE06, in VASP, 3 runs (153 atoms): 2,144 to 2,907 s each on 16 vCPUs (AMD EPYC, Intel Xeon).", "LAK ground state, with core levels and field gradients, in VASP (153 atoms): 507 s on 16 vCPUs (Intel Xeon).", "HSE06 ground state, with core levels and field gradients, in VASP (153 atoms): 2,294 s on 16 vCPUs (AMD EPYC)."]}